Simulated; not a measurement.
{"formula": "Sc3MgPd2", "space_group": "P4/mmm", "property": "electric field gradients and quadrupole couplings", "method": {"name": "r²SCAN", "program": "our DFT code", "known_error": "In our tests on 74 crystals, 83 quadrupole couplings of various elements lay typically 10% from the measured ones, and within 25% four times in five, though small ones can be far off."}, "notes": ["The gradients are for atoms at rest. Vzz is the tensor's principal value of largest size. A coupling is the size of eQVzz/h, for the isotope's tabulated quadrupole moment Q (Stone, IAEA, INDC(NDS)-0833, 2021). A site's number counts its element's sites in the structure's order.", "The gradient at Pd is what is left of large parts that cancel. In our repeats of gradients over 0.3 × 10²¹ V/m² that passed our other checks, our DFT code's and VASP's sizes differed by over a quarter at 3 of 36 sites of Pd and 12 of 55 of Pt."], "caution": "Some of these results are doubtful; see the notes after them.", "values": {"sites": {"Sc1": {"Vzz_1e21_V_per_m2": 1.07, "asymmetry": 0.0, "Vzz_axis": "along c (towards a neighbouring Sc)", "isotope": "45Sc", "quadrupole_coupling_size_MHz": 5.7, "highest_NQR_line_MHz": 1.22}, "Sc2": {"Vzz_1e21_V_per_m2": 0.88, "asymmetry": 0.0, "Vzz_axis": "along c (towards a neighbouring Sc)", "isotope": "45Sc", "quadrupole_coupling_size_MHz": 4.69, "highest_NQR_line_MHz": 1.0}, "Mg": {"Vzz_1e21_V_per_m2": 0.64, "asymmetry": 0.0, "isotope": "25Mg", "quadrupole_coupling_size_MHz": 3.1, "highest_NQR_line_MHz": 0.93}, "Pd": {"Vzz_1e21_V_per_m2": -1.88, "asymmetry": 0.0, "isotope": "105Pd", "quadrupole_coupling_size_MHz": 29.9, "highest_NQR_line_MHz": 8.98}}}, "structure": {"cell": {"a": 3.376, "c": 10.292}, "sites": [["Sc", "1a", 0, 0, 0], ["Sc", "2g", 0, 0, 0.3055], ["Mg", "1d", 0.5, 0.5, 0.5], ["Pd", "2h", 0.5, 0.5, 0.1574]], "relaxed_in": "r²SCAN", "starting_structure": "a calculated one from the Alexandria database"}, "ground_state": {"method": "r²SCAN", "program": "our DFT code", "energy_above_hull_meV_per_atom": 26, "magnetic_order": "none"}, "notes_on_the_results": {"notes": ["At Mg and Pd, a coarser mesh of k-points may change the gradient by up to a quarter, or by 0.04 × 10²¹ V/m² where it is small."]}, "run_times": {"this_property": ["Our DFT code, r²SCAN single point with electric field gradients (6 atoms, 3,380 k-points): 11 s on 16 vCPUs (AMD EPYC).", "Our DFT code, r²SCAN single point with electric field gradients (6 atoms, 1,568 k-points): 17 s on 4 vCPUs (AMD EPYC).", "Together these used 4.1 vCPU-minutes."]}}